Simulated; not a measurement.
{"formula": "BaGa2O4", "space_group": "Cc", "property": "spin–orbit splittings at the band edges", "method": {"name": "r²SCAN with spin–orbit coupling", "program": "dft", "known_error": "In our tests on 11 semiconductors with no atom heavier than tellurium, r²SCAN's split-off energies were typically 5% under the measured ones (in Carrier and Wei, arXiv:cond-mat/0403409), while its gaps are usually too narrow, and its spin splittings have had only one test against measurement (Sakano et al., arXiv:1205.3005)."}, "notes": ["The bands, and so the gap, were made self-consistent with spin–orbit coupling, with no atom moved.", "Coordinates of k are in the reciprocal axes of the conventional cell.", "The remaining notes are on the crystal's structure and ground state.", "The gap in r²SCAN is typically 20 to 30% too narrow, by our tests."], "structure": {"cell": {"a": 7.554, "b": 13.227, "c": 5.887, "beta": 129.23}, "sites": [["Ba", "4a", 0, 0.1265, 0], ["Ga", "4a", 0.113, 0.4338, 0.7511], ["Ga", "4a", 0.3216, 0.2206, 0.8103], ["O", "4a", 0.1031, 0.2457, 0.4134], ["O", "4a", 0.2318, 0.4835, 0.5756], ["O", "4a", 0.2293, 0.3115, 0.9551], ["O", "4a", 0.3121, 0.0928, 0.9348]], "relaxed_in": "r²SCAN", "starting_structure": "a calculated one from the Alexandria database"}, "values": {"r²SCAN_gap_without_the_coupling_eV": 3.58, "r²SCAN_gap_with_the_coupling_eV": 3.57, "valence_top_at": "zone-boundary point k = (0, 1, 0)", "conduction_bottom_at": "Γ", "valence_spin_splitting_meV": 0, "valence_spin_splitting_coefficient_α_eV_Å": 0.05, "conduction_spin_splitting_meV": 0, "conduction_spin_splitting_coefficient_α_eV_Å": "under 0.05"}, "ground_state": {"method": "r²SCAN", "program": "dft", "energy_above_hull_meV_per_atom": 58, "magnetic_order": "none"}, "notes_on_the_results": {"notes": ["Without the coupling, neither edge is a threefold level that lies clear of the other bands, so no split-off energy is given.", "Spins at the valence edge: the band's two branches lie within 1 meV of each other. Near the zone-boundary point k = (0, 1, 0) they part by 2αk, with a linear coefficient α of 0.05 eV Å roughly along [3 0 2] and next to nothing across it. The spins keep mostly to one axis, along [0 1 0]. Their component along it makes up 98% of their squared length, with each direction of k weighted by its splitting squared. Rashba's pattern makes up 63% of the spins' squared length, with the same weights.", "Spins at the conduction edge: the band's two branches lie within 1 meV of each other. Near Γ they have no splitting that is linear in k, or one with a coefficient under 0.05 eV Å. The fit gives about 0.035, which is too small to be resolved here.", "The remaining notes are on the crystal's structure and ground state.", "The crystal lies 58 meV per atom above another structure of this formula, one built by analogy with a form of BaFe₂O₄, in space group Cmc2_1."]}, "run_times": {"this_property": ["r²SCAN+SOC single point with band energies (14 atoms, 36 k-points, with a search for the band edges over many further k-points): 42 s on 16 vCPUs (AMD EPYC)."]}}